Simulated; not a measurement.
{"material": "amorphous Si₂₁Se₅₂Te₂₇", "nominal_atomic_percent": {"Se": 52.0, "Si": 21.0, "Te": 27.0}, "how_its_cells_were_made": "A learned potential (a NEP) cooled 6 melts of about 100 atoms (starting temperature 1200 K) at 0.7 K/ps, under 0.3 GPa, and another, PET-MAD, annealed them. VASP, in r²SCAN+rVV10 without spin, then relaxed each glass's atoms and volume at 0 K. The melts were cooled under a load, which was chosen to bring six trial glasses near their measured densities. So fast a quench leaves more disorder than a real glass has, and the composition may really crystallise or unmix.", "cell": "Number 1 of 6. One cell's values scatter about the glass's.", "atoms_in_the_cell": {"Se": 52, "Si": 21, "Te": 27}, "structure": {"method": "A learned potential's quench, last relaxed in r²SCAN+rVV10 by our DFT code.", "cubic_cell_side_angstrom": 14.801, "positions_angstrom": {"Se": [[8.06, 2.34, 6.32], [1.07, 13.46, 9.22], [12.98, 0.25, 7.25], [8.45, 3.57, 9.84], [4.85, 8.59, 3.28], [7.58, 2.79, 2.46], [5.71, 0.67, 10.23], [5.43, 4.22, 8.52], [3.26, 6.46, 13.3], [6.49, 8.53, 13.8], [9.56, 0.04, 4.13], [0.81, 5.49, 10.9], [5.6, 12.02, 9.49], [10.09, 7.14, 13.4], [5.51, 5.43, 4.95], [1.3, 9.45, 4.24], [3.79, 3.13, 11.84], [3.57, 14.76, 13.39], [6.83, 13.64, 6.4], [8.85, 14.18, 0.87], [14.76, 3.09, 4.71], [7.28, 10.6, 8.56], [6.69, 1.91, 13.83], [12.2, 1.51, 2.47], [7.84, 11.46, 3.45], [13.41, 12.88, 3.61], [1.29, 14.35, 5.37], [5.06, 7.93, 7.72], [0.28, 1.55, 12.82], [2.24, 3.16, 0.43], [12.93, 2.58, 0.5], [8.4, 8.07, 10.54], [5.31, 11.64, 0.98], [10.17, 10.79, 14.62], [9.31, 8.08, 4.39], [1.72, 1.87, 7.88], [5.47, 5.62, 1.25], [12.28, 8.07, 10.37], [8.42, 5.98, 6.92], [12.53, 13.67, 14.72], [8.93, 13.77, 9.54], [6.8, 5.24, 12.58], [3.47, 2.46, 4.42], [0.77, 0.17, 1.69], [7.04, 13.01, 12.78], [5.79, 14.71, 3.21], [10.06, 12.14, 6.43], [11.53, 11.64, 2.87], [4.29, 11.8, 4.71], [2.42, 5.35, 6.71], [2.89, 8.14, 0.16], [2.17, 5.77, 3.0]], "Si": [[0.45, 0.0, 7.49], [7.93, 7.21, 12.6], [8.23, 12.5, 7.78], [6.91, 13.56, 10.58], [10.41, 8.52, 11.6], [1.63, 1.82, 5.58], [7.61, 4.01, 7.77], [2.47, 1.97, 13.29], [8.04, 0.08, 13.66], [3.24, 10.22, 3.43], [8.5, 13.02, 4.98], [3.33, 4.74, 4.7], [5.79, 12.41, 3.07], [0.33, 1.91, 0.3], [5.08, 1.28, 12.32], [12.14, 11.56, 0.67], [5.45, 6.49, 13.94], [13.37, 14.43, 1.92], [7.91, 0.52, 2.59], [3.81, 7.02, 1.98], [4.64, 5.78, 7.05]], "Te": [[1.63, 9.13, 9.91], [13.03, 6.16, 7.11], [13.12, 5.76, 1.79], [14.29, 10.73, 6.78], [12.05, 3.88, 11.2], [10.74, 10.98, 12.16], [10.68, 2.57, 9.11], [10.05, 0.65, 12.28], [0.39, 12.13, 12.99], [10.26, 5.17, 1.64], [14.34, 10.31, 0.32], [11.76, 8.65, 5.21], [10.08, 3.28, 13.13], [2.56, 10.89, 11.97], [12.94, 8.35, 2.47], [14.0, 11.69, 9.33], [1.97, 9.46, 6.91], [9.12, 3.7, 4.29], [10.26, 9.08, 7.68], [13.5, 8.27, 12.75], [2.77, 11.43, 1.26], [9.39, 7.74, 1.93], [14.27, 4.38, 8.97], [3.98, 7.6, 10.04], [10.47, 6.38, 8.46], [12.9, 2.78, 6.51], [14.28, 5.64, 13.12]]}}, "density": {"method": "The volume that VASP's r²SCAN+rVV10 gave after the learned potential's quench.", "known_error": "It was about 4% under the measured density in 32 chalcogenide glasses and films.", "g_per_cm3": 4.17}, "thermal_conductivity": {"method": "Calculated by the harmonic theory of Allen and Feldman, in r²SCAN+rVV10 without spin, by our plane-wave PAW DFT code. That relaxed the cell's atoms again at its volume, to 0.003 eV/Å, and found its force constants by perturbation theory, at 300 eV and Γ. They were interpolated to 4×4×4 wavevectors. The long-ranged forces of the Born charges are left out in this cell, and the levels there are smeared by 0.05 eV. A mode's diffusivity sums its couplings to the others by the heat flux, and we gave that sum's delta function a Gaussian's standard deviation of 0.39 meV, which is four spacings of the lower half of the modes. The modes have Bose–Einstein statistics, and the structure is frozen at every temperature. Anharmonicity, the long free paths of sound waves, any electrons' heat and a film's interfaces are left out.", "known_error": "It usually reads low, and it failed its check on changes. For about 35 chalcogenide glasses and films at room temperature, it gave a median of about 0.75 of the measured value, and 0.6 to 1.15 for eight in ten. Most bulk selenides read about 0.7, as did Ge₂Sb₂Te₅, the best-measured film, while one laboratory's films and two Te-rich glasses mostly read high. It followed the changes among bulk Ge–Ga–Se glasses, but among like tellurides it did worse than assuming none. Other temperatures are unchecked, and many such glasses soften or crystallise below 600 K.", "at_300_k_w_per_m_k": 0.126, "along_x_y_and_z_at_300_k_w_per_m_k": [0.103, 0.112, 0.163], "by_temperature_w_per_m_k": {"100 K": 0.112, "150 K": 0.119, "200 K": 0.122, "250 K": 0.125, "300 K": 0.126, "400 K": 0.128, "500 K": 0.129, "600 K": 0.129}, "notes_on_the_results": {"cautions": ["Its response to a field was very uneven, or off by over 10% by the program's estimate, so it was run again without the field."]}}, "run_times": ["r²SCAN+rVV10 relaxation, perturbation theory with a field and Allen–Feldman sums in our DFT code (100 atoms): 962 s on 16 vCPUs (AMD EPYC).", "r²SCAN+rVV10 relaxation, perturbation theory and Allen–Feldman sums in our DFT code (100 atoms): 982 s on 16 vCPUs (AMD EPYC)."]}